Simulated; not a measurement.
{"formula": "CeNiZn2", "space_group": "Cmcm", "property": "magnetic ground state among collinear orders", "method": {"name": "r²SCAN", "program": "dft", "known_error": "On compounds of Ce, Yb and the actinides in our tests, it told rightly whether a magnet has a net moment or is an antiferromagnet in 29 of 41, and gave moments to 30 of 43 that have no magnetic order. Its competing phases and elements may have used any of our builds. Put on one zero, their energies agreed within 0.13 meV per atom in nine of ten, but about one magnetic run in fifty ended in another state."}, "notes": ["The moments are spins alone, and a site's is that within a sphere whose radius is about 0.4 of its atom's shortest bond.", "r²SCAN leaves the 4f electron of trivalent Ce at the Fermi level, which can make an insulator a metal. A partly filled 4f shell has several states in r²SCAN, and a calculation can end in one that is up to 0.1 eV per atom above the lowest.", "r²SCAN can give a metal moments that are too large, or that the real one lacks, and can choose the wrong order.", "The moment on Ce is the spin alone, without the orbital moment, which opposes the spin and is usually larger."], "caution": "Some of these results are doubtful; see the notes after them.", "values": {"magnetic_order": "antiferromagnetic", "kind_of_order_is_decided_in_this_method": true, "net_moment_μB_per_formula_unit": 0.0, "site_moments_μB": {"Ce": [0.65, -0.65], "Ni": [0.03, -0.03]}, "list_of_orders": [{"order": "the ground state's order (spins opposed in half of the Ce–Ce pairs at 3.78 Å, all at 4.16 Å and half at 5.03 Å)", "energy_meV_per_magnetic_atom": -13.6}, {"order": "spins opposed in all of the Ce–Ce pairs at 3.78 Å, none at 4.16 Å and none at 5.03 Å", "energy_meV_per_magnetic_atom": -8.5}, {"order": "spins opposed in none of the Ce–Ce pairs at 3.78 Å, none at 4.16 Å and all at 5.03 Å", "energy_meV_per_magnetic_atom": -6.6}, {"order": "spins opposed in half of the Ce–Ce pairs at 3.78 Å, none at 4.16 Å and none at 5.03 Å", "energy_meV_per_magnetic_atom": -4.3}, {"order": "parallel spins", "energy_meV_per_magnetic_atom": 0}]}, "structure": {"cell": {"a": 4.122, "b": 9.196, "c": 7.324}, "sites": [["Ce", "4c", 0, 0.0591, 0.25], ["Ni", "4c", 0, 0.7928, 0.25], ["Zn", "8f", 0, 0.3466, 0.0516]], "relaxed_in": "r²SCAN", "starting_structure": "a calculated one from the Alexandria database"}, "ground_state": {"method": "r²SCAN", "program": "dft", "energy_above_hull_meV_per_atom": 0}, "notes_on_the_results": {"notes": ["By their coarse meshes of k-points, the list's energies can be several meV off.", "Spins are opposed in half of the Ce–Ce pairs at 3.82 Å and in all at 4.12 Å. The spins form (111) layers 1.3 to 2.1 Å apart, two up and two down.", "This is the lowest state found from ten collinear starts. The list's distances and energies, per Ce, are from rougher runs with fewer k-points, on the structure to which parallel spins first relaxed. With the two compared states relaxed and with the full k-points, this state lies 9.2 meV per Ce below parallel spins. The list leaves out further states, from −4.2 up.", "Parallel spins gain 6.6 meV per Ce in another structure, to which an opposed order led, and the comparison allows for that. Much of that gain may come from another filling of the f orbitals, and not from the atoms' moves.", "In its magnetic order, a distortion strains the crystal by up to 0.5% and shifts atoms by up to 0.02 Å, which is averaged out in the structure that is given."]}}